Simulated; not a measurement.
{"formula": "Sc6SbP3S2", "space_group": "C2/m", "property": "plasma frequency and Fermi velocity", "method": {"name": "r²SCAN", "program": "The DFT code and BoltzTraP2 26.3.1", "known_error": "In our tests on 28 metals, its plasma frequencies missed the measured ones by 13% in the median and were mostly too high, most of all in the magnets Fe and FeSn, at 1.7 and 2.6 times the measured."}, "notes": ["BoltzTraP2 interpolated the bands from 614 irreducible k-points. The sums over the Fermi surface are at 300 K, without spin–orbit coupling. The plasma frequency is Drude's, unscreened. All electrons are taken to have one mean free path λ, which isn't calculated. Correlations that make electrons heavier are left out."], "values": {"plasma_frequency_eV": 3.92, "rms_fermi_velocity_1e5_m_per_s": 6.12, "resistivity_times_mean_free_path_1e-16_ohm_m2": 20.3, "lowest_plasma_frequency_eV": 3.61, "highest_plasma_frequency_eV": 4.09, "resistivity_times_mean_free_path_along_best_axis_1e-16_ohm_m2": 18.5, "resistivity_times_mean_free_path_along_worst_axis_1e-16_ohm_m2": 23.0}, "structure": {"cell": {"a": 16.608, "b": 3.795, "c": 7.657, "beta": 103.59}, "sites": [["Sc", "4i", 0.1656, 0, 0.5896], ["Sc", "4i", 0.1751, 0, 0.0819], ["Sc", "4i", 0.5006, 0, 0.7294], ["Sb", "2a", 0, 0, 0], ["P", "2c", 0, 0, 0.5], ["P", "4i", 0.3345, 0, 0.1688], ["S", "4i", 0.3305, 0, 0.6619]], "relaxed_in": "r²SCAN", "starting_structure": "a calculated one from the Alexandria database"}, "ground_state": {"method": "r²SCAN", "program": "dft", "energy_above_hull_meV_per_atom": 46, "magnetic_order": "none"}, "notes_on_the_results": {"notes": ["The plasma frequency is 4.09 eV at 11° from [101], 4.05 along b and 3.61 at 24° from c, with a root mean square of 3.92. On their own k-mesh, these sums have 0.31 states per eV and atom at the Fermi level.", "The resistivity times λ is 18.5 × 10⁻¹⁶ Ω m² along b, 19.9 at 22° from [101] and 23.0 at 19° from [10−1], with a harmonic mean of 20.3."]}, "run_times": {"this_property": ["r²SCAN single point with band energies, 5 runs (12 atoms, 192 k-points): from 14 s (bands at 86 k-points) to 24 s (bands at 614 k-points) on 16 vCPUs, summing to 92 s.", "BoltzTraP2, band interpolation and Boltzmann transport, 3 runs (12 atoms, 5 bands): from 4 s (86 irreducible k-points) to 5 s (614 irreducible k-points) on 4 vCPUs (AMD EPYC), summing to 13 s.", "Together these used 25 vCPU-minutes."]}}